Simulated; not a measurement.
{"formula": "CePO4", "space_group": "P2_1/c", "property": "the elastic constants, and the bulk, shear and Young's moduli", "method": {"name": "small strains, starting from the crystal as relaxed in SCAN", "program": "VASP 6.6.1", "run_in": "SCAN", "as_run": ["VASP strained the relaxed crystal, in SCAN."], "in_general": "The cell is strained slightly along each independent direction, its atoms are relaxed, and the elastic constants are read from the stresses, in the ground state's own method and magnetic order. The moduli are Hill's means for a dense polycrystal at 0 K. They say how a perfect crystal gives at first, and nothing of when it yields or breaks. Our DFT code, VASP or ABINIT gives the forces and stresses, and our own scripts fit the constants to them. Outside our DFT code they also relax the atoms, and they correct VASP's stress for its cutoff."}, "notes": ["VASP strained the relaxed crystal, in SCAN."], "values": {"bulk_modulus_in_GPa": null, "shear_modulus_in_GPa": null, "Young's_modulus_in_GPa": null}, "structure": {"cell": {"a": 6.454, "b": 7.031, "c": 8.183, "beta": 126.1}, "sites": [["Ce", "4e", 0.1854, 0.1594, 0.286], ["P", "4e", 0.3044, 0.6637, 0.1929], ["O", "4e", 0.1113, 0.6698, 0.6152], ["O", "4e", 0.1927, 0.5065, 0.2499], ["O", "4e", 0.3291, 0.6064, 0.0237], ["O", "4e", 0.4214, 0.2164, 0.1312]], "relaxed_in": "SCAN", "starting_structure": "a measured one from the Crystallography Open Database"}, "notes_on_the_results": {"notes": ["Stiffness: no result. A strained cell's calculation didn't finish."]}, "run_times": {"this_calculation": ["VASP, SCAN single point (24 atoms, 40 k-points, spin-polarised, light settings): 4.4 h on 4 vCPUs (AMD EPYC).", "The learned potential PET-OMat, finite-difference Hessian to precondition DFT's relaxation, 5 runs (24 atoms): 13 to 16 s each on 4 vCPUs (AMD EPYC), summing to 69 s.", "VASP, SCAN relaxation in a fixed cell for the elastic constants, 4 runs (24 atoms, 180 k-points, spin-polarised): from 2.4 h (7 steps) to 4.7 h (9 steps) on 32 vCPUs (AMD EPYC), summing to 16 h.", "VASP, SCAN relaxation in a fixed cell for the elastic constants, unfinished (24 atoms, 180 k-points, spin-polarised): 5.0 h on 32 vCPUs (AMD EPYC).", "Together these used 678 vCPU-hours."]}}